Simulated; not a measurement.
{"formula": "SrInAlTe4", "space_group": "P4/nbm", "property": "Seebeck coefficient against doping and temperature", "of": {"carriers": "electrons"}, "method": {"name": "Boltzmann equation at a constant relaxation time, on HSE06's bands with spin–orbit coupling, as our own script fitted them to its levels and r²SCAN's", "program": "The DFT code and BoltzTraP2 26.3.1", "known_error": "In our tests on 16 doped crystals with gaps under 1 eV in r²SCAN, it missed 66 measured coefficients by 20 μV/K in the median, and nine in ten by under 70. Our checks add no k-points between the lines that a note describes, so a value can occasionally be off by several times what they show, above all where many bands cross near an edge, as in a supercell."}, "notes": ["Each mass is that of one parabolic band with as many electrons and the same conductivity or Seebeck coefficient.", "The values without an axis are for grains of all orientations side by side.", "While one sign of carrier conducts, the coefficient depends on how the relaxation time changes with energy, and not on its length. The second set of values has scattering in proportion to the density of states, which in doped crystals missed measurements by more, nearly always falling short, and sometimes had the wrong sign.", "Doping only moves the Fermi level in the static crystal's bands, which is crude at 10²¹ per cm³. Phonon drag and polarons are left out, and whether the crystal can be so doped or so heated isn't calculated.", "The remaining notes are on the crystal's structure and ground state.", "Without spin–orbit coupling, a narrow gap in r²SCAN+rVV10 of a compound of Sb, Te, Hg or Tl can be too wide as well as too narrow.", "With spin–orbit coupling a gap in r²SCAN+rVV10 is usually too narrow, so it needn't be nearer the real one than the gap without."], "caution": "Some of these results are doubtful; see the notes after them.", "values": {"net_doping_per_cm3": [1e+18, 1e+19, 1e+20, 1e+21], "seebeck_coefficient_microvolt_per_K": {"300 K": [-322, -144, -50, null], "600 K": [-421, -232, -100, null], "900 K": [-492, -300, -147, null]}, "seebeck_coefficient_with_scattering_by_density_of_states_microvolt_per_K": {"300 K": [-276, -105, -17, null], "600 K": [-360, -171, -34, null], "900 K": [-412, -219, -59, null]}, "seebeck_coefficient_by_axis_microvolt_per_K": {"a": {"300 K": [-321, -142, -51, null], "600 K": [-420, -231, -100, null], "900 K": [-491, -299, -145, null]}, "c": {"300 K": [-324, -145, -49, null], "600 K": [-422, -233, -99, null], "900 K": [-493, -301, -149, null]}}, "conductivity_over_relaxation_time_1e18_per_ohm_m_s": {"300 K": [0.12, 1.1, 11, null], "600 K": [0.11, 1.1, 10, null], "900 K": [0.11, 1.1, 9.9, null]}, "conductivity_over_relaxation_time_by_axis_1e18_per_ohm_m_s": {"a": {"300 K": [0.079, 0.77, 7.1, null], "600 K": [0.075, 0.74, 6.9, null], "900 K": [0.072, 0.71, 6.6, null]}, "c": {"300 K": [0.19, 1.9, 18, null], "600 K": [0.19, 1.9, 17, null], "900 K": [0.18, 1.8, 17, null]}}, "undoped_seebeck_coefficient_microvolt_per_K": {"600 K": -624, "900 K": -465}, "undoped_seebeck_coefficient_with_scattering_by_density_of_states_microvolt_per_K": {"600 K": -1058, "900 K": -711}, "undoped_seebeck_coefficient_by_axis_microvolt_per_K": {"a": {"600 K": -541, "900 K": -406}, "c": {"600 K": -696, "900 K": -515}}, "undoped_conductivity_over_relaxation_time_1e18_per_ohm_m_s": {"600 K": 2.7e-05, "900 K": 0.003}, "undoped_conductivity_over_relaxation_time_by_axis_1e18_per_ohm_m_s": {"a": {"600 K": 1.9e-05, "900 K": 0.002}, "c": {"600 K": 4.3e-05, "900 K": 0.0048}}, "undoped_carriers_of_each_sign_per_cm3": {"600 K": 190000000000000.0, "900 K": 2.2e+16}, "fermi_level_above_the_conduction_band_bottom_eV": {"300 K": [-0.03, 0.05, 0.26, null], "600 K": [-0.12, 0.02, 0.24, null], "900 K": [-0.23, -0.04, 0.21, null]}, "conductivity_mass_in_electron_masses": {"300 K": [0.24, 0.25, 0.26, null], "600 K": [0.25, 0.25, 0.27, null], "900 K": [0.26, 0.26, 0.28, null]}, "seebeck_mass_in_electron_masses": {"300 K": [0.26, 0.27, 0.36, null], "600 K": [0.29, 0.29, 0.39, null], "900 K": [0.33, 0.34, 0.43, null]}, "highest_power_factor_over_relaxation_time_1e10_W_per_m_K2_s": {"300 K": 4.7, "600 K": 16, "900 K": 29}, "doping_at_that_power_factor_per_cm3": {"300 K": 4e+20, "600 K": 5e+20, "900 K": 4e+20}, "seebeck_coefficient_at_that_power_factor_microvolt_per_K": {"300 K": -36, "600 K": -64, "900 K": -91}, "with_a_coefficient_of_at_least_100_microvolt_per_K": {"highest_power_factor_over_relaxation_time_1e10_W_per_m_K2_s": {"300 K": 2.4, "600 K": 10, "900 K": 29}, "doping_at_that_power_factor_per_cm3": {"300 K": 1e+19, "600 K": 1e+20, "900 K": 3e+20}, "seebeck_coefficient_at_that_power_factor_microvolt_per_K": {"300 K": -122, "600 K": -101, "900 K": -101}}, "gap_of_these_bands_eV": 1.27}, "structure": {"origin_choice": 2, "cell": {"a": 8.339, "c": 7.005}, "sites": [["Sr", "2a", 0.25, 0.25, 0], ["In", "2d", 0.75, 0.25, 0.5], ["Al", "2c", 0.75, 0.25, 0], ["Te", "8m", 0.073, 0.927, 0.2329]], "relaxed_in": "r²SCAN+rVV10", "starting_structure": "a calculated one, made by putting other elements into a structure from the Materials Project or the Crystallography Open Database and relaxing it with the learned potential PET-OMat"}, "ground_state": {"method": "r²SCAN+rVV10", "program": "dft", "energy_above_hull_meV_per_atom": 0, "magnetic_order": "none"}, "notes_on_the_results": {"notes": ["The bands are r²SCAN's, corrected by a fit to HSE06's own levels at 35 k-points. Near the edges the fit misses a point that is left out of it by about 2 meV, on average.", "The bands have a gap of 1.27 eV, against a gap of 0.98 eV in r²SCAN with spin–orbit coupling.", "Within 0.3 eV of their bottom, the conduction bands have minima at Z (one valley) and at Γ (one valley, 0.18 eV higher). Valleys with a barrier of under 15 meV between them count as one. Where two bands cross, the interpolation can make the crossing look like a valley.", "The sums count the calculated bands' states within 1.2 eV of the band edges, with BoltzTraP2's limit on the Fermi function's argument (fd._FD_XMAX) set to 60. For the second set, our script finds the mean squared velocity at each energy in bins of 0.005 meV, on up to eight randomly shifted k-meshes.", "BoltzTraP2 interpolated the bands from 367 k-points that symmetry leaves distinct, and misses further points near the edges by about 1 meV. The crystal's lattice planes lie up to 8.3 Å apart, so each k-point near a band edge was put on a line of 16 across the zone, at right angles to those planes. As a check, the sums were repeated with lines of half as many, with other random shifts. That changes the given tables of Seebeck coefficients and conductivities by 2% or less, with a coefficient's size taken as at least 86 μV/K and at most 500.", "The undoped values hang on the gap, and the coefficient above all on the assumption that electrons and holes have the same relaxation time. At 600 and 900 K they hold only for a perfect crystal, since a real one's defects can outnumber so few carriers. At 300 K so few carriers cross the gap that they aren't given.", "A null Seebeck coefficient at one doping is where the Fermi level would lie over 0.5 eV beyond the gap, which wasn't calculated.", "The highest power factor is sought among the dopings of 10¹⁷ to 10²¹ per cm³ that give the coefficient the carriers' own sign, and leave the Fermi level within 0.5 eV of the gap. At 600 K it is still rising at one of those limits. At 300, 600 and 900 K its coefficient is under 100 μV/K in size, so the carriers' own conduction of heat would leave a poor thermoelectric."]}, "run_times": {"this_property": ["r²SCAN single point, 2 runs (14 atoms): 10 s (24 k-points) and 27 s (96 k-points) on 4 vCPUs (AMD EPYC).", "r²SCAN single point with band energies (14 atoms, 24 k-points, bands at 35 k-points): 10 s on 16 vCPUs (AMD EPYC).", "r²SCAN single point with band energies (14 atoms, 24 k-points, bands at 31 k-points): 33 s on 4 vCPUs (AMD EPYC).", "r²SCAN+SOC single point with band energies, 5 runs (14 atoms, 24 k-points): from 16 s (bands at 5 k-points) to 2.1 min (bands at 85 k-points) on 16 vCPUs, summing to 4.1 min.", "Gaussian-process model of a hybrid's correction to the bands, 3 runs: 1 to 2 s each on 4 vCPUs (Intel Xeon), summing to 4 s.", "HSE06+SOC single point with band energies, 3 runs (14 atoms, 8 k-points, light settings): from 2.7 min (bands at 12 k-points) to 3.6 min (bands at 9 k-points) on 32 vCPUs (Intel Xeon), summing to 9.7 min.", "r²SCAN+SOC single point with band energies, 3 runs (14 atoms, 24 k-points): from 78 s (bands at 75 k-points) to 2.0 min (bands at 74 k-points) on 16 vCPUs (Intel Xeon), summing to 4.9 min.", "BoltzTraP2, band interpolation and Boltzmann transport, 2 runs (14 atoms, 9 bands): 11 s (290 irreducible k-points) and 12 s (367 irreducible k-points) on 4 vCPUs (Intel Xeon).", "BoltzTraP2, band interpolation and search for valleys (14 atoms, 9 bands, 149 irreducible k-points): 4 s on 4 vCPUs (Intel Xeon).", "Together these used 7.7 vCPU-hours."]}}